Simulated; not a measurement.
{"formula": "MgHfO3", "space_group": "R3c", "property": "lattice thermal conductivity", "of": {"temperature_K": 600}, "method": {"name": "the phonons' Boltzmann equation with three-phonon, four-phonon and isotope scattering, and wave-like tunnelling between branches, on forces from r²SCAN", "program": "The DFT code, phono3py 4.13 and FourPhonon 1.3, with our own scripts for the force constants", "known_error": "In our test of r²SCAN near 300 K on 44 crystals that are bonded in three dimensions, it lay typically 13% above single crystals' measured values and 50% above polycrystals', and one in ten was off by a factor of 2."}, "notes": ["The crystal is taken as perfectly ordered, and any mixing of its elements on one kind of site, as in a solid solution, would usually lower the conductivity, and greatly if their masses differ widely.", "The conductivity is a mean over directions, for the perfect lattice as it is at 0 K, whether or not that survives to this temperature.", "The force constants were fitted to the forces in 142 randomly displaced supercells, with Born charges found by perturbation theory with r²SCAN.", "The strongest bonds set the cubic forces' share, which says little of a loosely held atom.", "The carriers' medians are weighted by the heat that each mode carries, and that of the free path needn't be the product of the other two. These medians follow whichever modes still carry the heat, so more scattering can raise them.", "Branches are counted from the lowest at each wavevector.", "The phonons' mesh has 1,089 wavevectors, and a listed mode's share of the heat is that of all its equivalent wavevectors together. The modes nearest Γ also stand for the longer waves that the mesh misses, so their shares, and those of the lowest frequencies, depend on the mesh.", "Tunnelling between branches is in the conductivity, and is left out of the shares of the heat and of the medians.", "The grains' walls are taken to scatter every phonon. The values by axis within one grain have the bulk crystal's tunnelling.", "Wavevectors q are in the reciprocal axes of the conventional cell.", "The values leave out spin–orbit coupling.", "The remaining notes are on the crystal's structure and ground state.", "The gap in r²SCAN is typically 20 to 30% too narrow, by our tests."], "values": {"conductivity_W_per_m_K": 5.4, "conductivity_by_axis_W_per_m_K": {"a": 5.2, "b": 5.2, "c": 6.0}, "isotopically_pure_conductivity_W_per_m_K": 5.4, "conductivity_in_100_nm_grains_W_per_m_K": 3.9, "conductivity_by_axis_within_one_100_nm_grain_W_per_m_K": {"a": 3.7, "b": 3.7, "c": 4.2}, "frequency_below_which_heat_is_carried_in_100_nm_grains_cm-1": {"50%": 84, "90%": 159}, "percent_of_heat_by_the_lowest_three_branches_in_100_nm_grains": 83, "lattice_thermal_diffusivity_mm2_per_s": 1.6, "isochoric_heat_capacity_MJ_per_m3_K": 3.38, "heat_carriers": {"median_free_path_nm": 30, "median_speed_km_per_s": 3.2, "median_lifetime_ps": 8.9, "percent_of_heat_capacity_that_carries_half_the_heat": 0.64}, "frequency_below_which_heat_is_carried_cm-1": {"50%": 68, "90%": 131}, "percent_of_heat_by_frequency_cm-1": {"0 to 50": 34, "50 to 100": 43, "100 to 150": 15, "150 to 200": 2, "200 to 250": 0, "250 to 300": 1, "300 to 350": 2, "over 350": 3}, "percent_of_heat_by_branch": {"1": 30, "2": 29, "3": 28, "4": 3, "5": 1, "6": 1, "7 to 30": 6}, "modes_that_carry_the_most_heat": [{"branch": 3, "at": "q = (1/11, 0, 0)", "equivalent_wavevectors": 6, "frequency_cm-1": 43, "speed_km_per_s": 6.3, "lifetime_ps": 24, "percent_of_heat": 6.3}, {"branch": 1, "at": "q = (1/11, 0, 0)", "equivalent_wavevectors": 6, "frequency_cm-1": 24, "speed_km_per_s": 3.5, "lifetime_ps": 53, "percent_of_heat": 4.3}, {"branch": 2, "at": "q = (1/11, 0, 1/3)", "equivalent_wavevectors": 6, "frequency_cm-1": 36, "speed_km_per_s": 3.4, "lifetime_ps": 52, "percent_of_heat": 4.0}, {"branch": 1, "at": "q = (0, 1/11, 1/3)", "equivalent_wavevectors": 6, "frequency_cm-1": 36, "speed_km_per_s": 3.3, "lifetime_ps": 42, "percent_of_heat": 3.1}, {"branch": 2, "at": "q = (1/11, 0, 0)", "equivalent_wavevectors": 6, "frequency_cm-1": 25, "speed_km_per_s": 3.6, "lifetime_ps": 35, "percent_of_heat": 3.0}, {"branch": 3, "at": "q = (0, 0, 1/3)", "equivalent_wavevectors": 2, "frequency_cm-1": 47, "speed_km_per_s": 5.8, "lifetime_ps": 27, "percent_of_heat": 2.8}, {"branch": 3, "at": "q = (1/11, 0, 1/3)", "equivalent_wavevectors": 6, "frequency_cm-1": 64, "speed_km_per_s": 5.8, "lifetime_ps": 10, "percent_of_heat": 2.2}, {"branch": 3, "at": "q = (0, 1/11, 1/3)", "equivalent_wavevectors": 6, "frequency_cm-1": 63, "speed_km_per_s": 5.8, "lifetime_ps": 9.0, "percent_of_heat": 2.0}], "heat_capacity_weighted_anharmonic_linewidth_percent_of_frequency": 3.2, "cubic_forces_at_classical_thermal_displacements_percent_of_harmonic": 20, "four_phonon_percent_of_heat_carrying_phonons_scattering": 8, "tunnelling_percent_of_conductivity": 9}, "structure": {"cell": {"a": 5.262, "c": 14.206}, "sites": [["Mg", "6a", 0, 0, 0], ["Hf", "6a", 0, 0, 0.2106], ["O", "18b", 0.0345, 0.3618, 0.2739]], "relaxed_in": "r²SCAN", "starting_structure": "a calculated one, made by putting other elements into a structure from the Materials Project or the Crystallography Open Database and relaxing it with the learned potential PET-OMat"}, "ground_state": {"method": "r²SCAN", "program": "dft", "energy_above_hull_meV_per_atom": 32, "magnetic_order": "none"}, "notes_on_the_results": {"notes": ["The conductivity would be 8% higher without four-phonon scattering, and unchanged in the relaxation-time approximation.", "Our own correction for the longest sound waves, which phono3py's mesh samples poorly, gives 13% of the conductivity.", "Tunnelling isn't calculated again for the mean values without four-phonon scattering, with one isotope of each element and in grains, but is held at 0.48 W/(m K).", "By the fitted force constants, the lowest optical mode at Γ is 160 cm⁻¹, moving the atoms mostly along c, with 81% of its kinetic energy on Hf and 17% on Mg; and the lowest mode of the waves that double the cell, at q = (0, 1/2, 1), is 97 cm⁻¹, with 88% of its kinetic energy on Hf.", "A separate calculation of its harmonic spectrum, by frozen waves, found no imaginary mode at its own wavevectors."]}, "run_times": {"this_property": ["Drawing of randomly displaced supercells: 2 s on 4 vCPUs (Intel Xeon).", "r²SCAN single point, 143 runs: from 7 s (30 atoms, 9 k-points) to 83 s (50 atoms, 9 k-points) on 4 vCPUs, summing to 47 min.", "r²SCAN single point, 3 runs (50 atoms): from 7 s (6 k-points) to 30 s (12 k-points) on 16 vCPUs, summing to 45 s.", "r²SCAN DFPT permittivity and Born charges with their ground state (10 atoms, 108 k-points, further k-points of its own for the field's response): 11 s on 4 vCPUs (AMD EPYC 9R45).", "phono3py and FourPhonon, phonon Boltzmann transport with three-phonon scattering and randomly sampled four-phonon processes, after a fit of force constants to given forces (10 atoms, 1,089 three-phonon q-points): 3.7 min on 16 vCPUs (AMD EPYC).", "Together these used 4.4 vCPU-hours."]}}